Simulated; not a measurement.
{"formula": "NaVSi2O6", "space_group": "C2/c", "property": "relaxed structure and ground state", "method": {"name": "vdW-DF-cx", "program": "VASP 6.6.1", "in_general": "The crystal is relaxed with density functional theory in VASP, a plane-wave PAW code, using vdW-DF-cx, a nonlocal van der Waals functional, with spin. DFT starts from a learned potential's guess (PET-MAD or PET-OMat) where that lies near the starting structure, and from the starting structure too where the guess goes far. A few collinear magnetic orders are tried wherever a moment survives, and the relaxation keeps the starting symmetry unless such an order lowers it. All this is at 0 K, for perfectly ordered crystals, without zero-point energy, spin–orbit coupling or a Hubbard U. VASP gives the energies, forces and stresses, and our own optimiser moves the atoms and the cell, with the stress corrected for the finite cutoff.", "caveats": ["This functional's exchange is a GGA's, which makes a magnetic insulator's gap far too narrow, or closes it. In our test rev-vdW-DF2 gave NiCl₂ 1.0 eV, where HSE06 gave 4.2.", "The ground state's runs didn't search the filling of the open d or f shell, so a state of lower energy, perhaps with a gap, may have been missed."]}, "notes": ["This functional's exchange is a GGA's, which makes a magnetic insulator's gap far too narrow, or closes it. In our test rev-vdW-DF2 gave NiCl₂ 1.0 eV, where HSE06 gave 4.2."], "caution": "Some of these results are doubtful; see the notes after them.", "values": {"volume_Å3_per_atom": 10.68, "density_g_per_cm3": 3.52, "formation_energy_eV_per_atom": -2.614, "band_gap_eV": 0.0, "magnetic_order": "ferromagnetic", "net_spin_moment_μB_per_formula_unit": 2.0, "largest_atomic_spin_moment_μB": 1.48}, "structure": {"cell": {"a": 9.724, "b": 8.723, "c": 5.252, "beta": 106.47}, "sites": [["Na", "4e", 0, 0.195, 0.25], ["V", "4e", 0, 0.59, 0.25], ["Si", "8f", 0.2081, 0.0934, 0.7691], ["O", "8f", 0.1157, 0.417, 0.1389], ["O", "8f", 0.1392, 0.2609, 0.6925], ["O", "8f", 0.1463, 0.0143, 1.0001]], "relaxed_in": "vdW-DF-cx", "starting_structure": "a measured one from the Crystallography Open Database", "before_relaxation": {"space_group": "C2/c", "cell": {"a": 9.634, "b": 8.741, "c": 5.296, "beta": 106.9}, "sites": [["Na", "4e", 0, 0.1986, 0.25], ["V", "4e", 0, 0.5949, 0.25], ["Si", "8f", 0.2082, 0.0906, 0.7608], ["O", "8f", 0.1153, 0.4205, 0.144], ["O", "8f", 0.139, 0.2569, 0.6946], ["O", "8f", 0.1476, 0.0092, 0.9868]]}}, "measured": ["Measured at 296 K: a = 9.634 Å, b = 8.741 Å, c = 5.296 Å and β = 106.90° (Ohashi et al., Acta Crystallographica C, 1994; COD 2010143). The relaxed volume is 0.1% larger. In the measured cell, the relaxed fractional coordinates put every atom within 0.09 Å of its measured place."], "notes_on_the_results": {"notes": ["Relaxed NaVSi₂O₆: space group C2/c, 20 atoms in the primitive cell, 10.68 Å³ per atom, 3.52 g/cm³", "Neighbours: Na has 8 O at 2.39 to 2.70 Å. V has 6 O (2 at 1.96, 2 at 2.03 and 2 at 2.06 Å) [VO₆ octahedron, angles 83 to 97°]. Si has 4 O at 1.61 to 1.66 Å [SiO₄ tetrahedron, angles 106 to 117°]. O1 has 1 Si at 1.64 Å, 2 V at 2.03 and 2.06 Å and 1 Na at 2.39 Å. O2 has 1 Si at 1.61 Å, 1 V at 1.96 Å (Si–O–V 145°) and 1 Na at 2.40 Å. O3 has 2 Si at 1.65 and 1.66 Å (138° apart) and 2 Na at 2.45 and 2.70 Å. The shortest Na–Si distance is 3.03 Å, V–V 3.06 Å, Si–Si 3.09 Å, V–Si 3.22 Å and Na–V 3.23 Å.", "Formation energy: −2.614 eV per atom, from bcc Na (space group Im-3m), bcc V (space group Im-3m), Si (space group Fd-3m) and O₂ molecules.", "Magnetism: undecided, since the lowest states are too close to rank with confidence. The results here are for one of them, which is ferromagnetic, with a net moment of 2.00 μB per formula unit (μ₀M = 0.218 T). The moments within atomic spheres, whose radii are about 0.4 of each atom's shortest bond and so grow with it, are V 1.48 μB.", "This is the lowest state found from 12 collinear starts. On the structure relaxed from parallel spins, rougher runs with fewer k-points give the states these energies in meV per V, by the share of V–V pairs that are opposed: parallel, 0; none at 3.06 Å and half at 5.58 Å, +4.7; none at 3.06 Å and all at 5.58 Å, +7.4; 1/4 at 3.06 Å and 1/4 at 5.58 Å, +12.8; all at 3.06 Å and none at 5.58 Å, +55. The list leaves out further states, from +18.2 up.", "Band gap (vdW-DF-cx): none, so it is a metal. The density of states at the Fermi level, averaged over about 0.1 eV, is 0.41 per eV per atom. Its spin polarisation is 100%, in favour of the majority spin. It is a half-metal: the minority spin has a gap of 4.17 eV, with the Fermi level 2.95 eV above the gap's lower edge."]}, "run_times": {"this_calculation": ["VASP, vdW-DF-cx single point, 21 runs: from 60 s (20 atoms, 60 k-points, light settings) to 64 min (80 atoms, 24 k-points, spin-polarised, light settings) on 32 vCPUs, summing to 3.2 h.", "The learned potential PET-OMat, finite-difference Hessian to precondition DFT's relaxation, 4 runs: from 10 s (20 atoms) to 15 s (40 atoms) on 4 vCPUs, summing to 50 s.", "VASP, vdW-DF-cx relaxation, 4 runs (spin-polarised): from 9.2 min (20 atoms, 45 k-points, 4 steps) to 43 min (40 atoms, 50 k-points, 4 steps) on 32 vCPUs (AMD EPYC), summing to 1.8 h.", "VASP, vdW-DF-cx single point with band energies (20 atoms, 224 k-points, bands at 203 k-points, spin-polarised): 8.6 min on 32 vCPUs (AMD EPYC).", "Together these used 165 vCPU-hours."]}}